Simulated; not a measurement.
{"formula": "CH7F5N4Zr", "space_group": "Pnma", "property": "Bader charges", "method": {"name": "r²SCAN+rVV10, with Bader's analysis of the density", "program": "our DFT code", "known_error": "In our tests on over 100 crystals, our DFT code's and VASP's mean charges of an element differed by 0.01 e in the median, and by about 0.3 e at most, in perchlorates, where our DFT code's match a calculation with all the electrons."}, "notes": ["Sites are numbered by element in the order of the structure's list, and are given only where an element's atoms differ by 0.05 e or more.", "A Bader charge is not an oxidation state: in a salt it's usually smaller, and in an alloy it also counts how the atoms share the space.", "Our own script averages the atoms' charges, and gives any maximum of the density on a bond between two like atoms of a non-metal or metalloid to those atoms.", "The remaining notes are on the crystal's structure and ground state.", "The gap in r²SCAN+rVV10 is typically 20 to 30% too narrow, by our tests."], "values": {"mean_charges_e": {"Zr": 2.87, "C": 1.85, "N": -1.06, "H": 0.47, "F": -0.76}, "charges_of_unlike_sites_e": {"N1": -0.92, "N2": -1.32, "N3": -0.69, "N4": -1.32, "H1": 0.48, "H2": 0.5, "H3": 0.49, "H4": 0.52, "H5": 0.5, "H6": 0.41}, "mean_basin_volumes_Å3": {"Zr": 9.5, "C": 4.4, "N": 15.7, "H": 3.0, "F": 15.2}}, "structure": {"cell": {"a": 6.622, "b": 6.698, "c": 15.903}, "sites": [["Zr", "4c", 0.0704, 0.25, 0.2072], ["C", "4c", 0.1105, 0.25, 0.5546], ["N", "4c", 0.0031, 0.25, 0.6257], ["N", "4c", 0.0156, 0.25, 0.4812], ["N", "4c", 0.2922, 0.25, 0.8781], ["N", "4c", 0.3107, 0.25, 0.5593], ["H", "4c", 0.072, 0.25, 0.6826], ["H", "4c", 0.093, 0.25, 0.4267], ["H", "4c", 0.3777, 0.25, 0.6163], ["H", "4c", 0.3987, 0.25, 0.5071], ["H", "4c", 0.3629, 0.25, 0.0197], ["H", "8d", 0.241, 0.1286, 0.8463], ["F", "4c", 0.0726, 0.25, 0.0832], ["F", "4c", 0.2548, 0.25, 0.3221], ["F", "4c", 0.3798, 0.25, 0.1822], ["F", "8d", 0.0577, 0.5438, 0.2177]], "relaxed_in": "r²SCAN+rVV10", "starting_structure": "a measured one from the Crystallography Open Database"}, "ground_state": {"method": "r²SCAN+rVV10", "program": "our DFT code", "energy_above_hull_meV_per_atom": 76, "magnetic_order": "none"}, "run_times": {"this_property": ["Our DFT code, r²SCAN+rVV10 single point with Bader charges (72 atoms, 60 k-points): 19 s on 16 vCPUs (AMD EPYC)."]}}